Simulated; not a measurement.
{"formula": "BaY2F8", "space_group": "C2/m", "property": "relaxed structure and formation energy", "method": {"name": "r²SCAN", "program": "dft", "known_error": "On oxides and halides in our tests, it missed measured formation enthalpies by 0.07 eV per atom and volumes by 1% on average. Its competing phases and elements may have used any of our builds. Put on one zero, their energies agreed within 0.13 meV per atom in nine of ten, but about one magnetic run in fifty ended in another state."}, "notes": ["A learned potential took the relaxation's first steps, and DFT finished it. No distortion of lower symmetry was looked for, except any that an order of spins or orbitals brings, so the crystal may be unstable against one.", "The hull is built from a list of measured and predicted phases of these elements, in the same method. Most of those were relaxed by a learned potential and then loosely by DFT, which in a few left the potential's cell as it was.", "In our tests the cohesive energies of 22 transition metals missed by 0.4 eV per atom on average, and a compound carries its elements' errors in proportion.", "A label such as F1 counts that element's sites, in the structure's order.", "The formation energy is relative to bcc Ba, hcp Y (ferromagnetic in r²SCAN, unlike the real metal; the moments lower that metal by about 40 meV per Y atom) and F₂ molecules.", "The relaxed crystal is itself among the listed phases, one from the Materials Project.", "The gap of a halide in r²SCAN is typically 25 to 35% too narrow, by our tests."], "structure": {"cell": {"a": 6.979, "b": 10.497, "c": 4.267, "beta": 99.88}, "sites": [["Ba", "2a", 0, 0, 0], ["Y", "4h", 0, 0.3239, 0.5], ["F", "4g", 0, 0.2587, 0], ["F", "4i", 0.3913, 0, 0.2216], ["F", "8j", 0.1873, 0.1398, 0.5629]], "relaxed_in": "r²SCAN", "before_relaxation": {"source": "a calculated one from the Materials Project", "space_group": "C2/m", "cell": {"a": 6.98, "b": 10.513, "c": 4.266, "beta": 99.75}, "sites": [["Ba", "2a", 0, 0, 0], ["Y", "4h", 0, 0.324, 0.5], ["F", "4g", 0, 0.2593, 0], ["F", "4i", 0.3919, 0, 0.2223], ["F", "8j", 0.1874, 0.14, 0.5635]]}}, "values": {"formation_energy_eV_per_atom": -4.432, "energy_above_hull_meV_per_atom": 0, "cohesive_energy_eV_per_atom": 6.01, "band_gap_eV": 7.98, "gap_is_direct": false, "least_direct_gap_eV": 8.08, "density_g_per_cm3": 5.04, "volume_Å3_per_atom": 14.0, "magnetic_order": "none", "dimensions_of_bonding": 3, "is_polar": false, "nearest_neighbours_Å": {"Y–F": 2.24, "Ba–F": 2.72}, "neighbours": {"Ba": "12 F at 2.72 to 2.92 Å [BaF₁₂ cuboctahedron]", "Y": "8 F at 2.24 to 2.32 Å", "F1": "2 Y at 2.24 Å (144° apart) and 1 Ba at 2.72 Å", "F2": "2 Y at 2.26 Å (110° apart) and 1 Ba at 2.73 Å", "F3": "2 Y at 2.28 and 2.32 Å (112° apart) and 2 Ba at 2.86 and 2.92 Å"}, "shortest_distances_of_other_pairs_Å": {"Y–Y": 3.7}, "lowest_mixture_of_other_formulas": [{"formula": "Ba4Y3F17", "space_group": "P1", "share_of_atoms": 0.545, "formation_energy_eV_per_atom": -4.376, "structure_is_from": "the Materials Project"}, {"formula": "YF3", "space_group": "Pnma", "share_of_atoms": 0.455, "formation_energy_eV_per_atom": -4.486, "structure_is_from": "the Materials Project"}], "energy_above_that_mixture_meV_per_atom": -6}, "measured": ["Measured: density 4.97 g/cm³ (monoclinic, single crystal)."], "notes_on_the_results": {"notes": ["Through its 12 F, Ba shares faces with 2 Ba and 4 Y, edges with 4 Y, and corners with 4 Y. Through its 8 F, Y shares faces with 2 Ba, edges with 2 Ba and 3 Y, and corners with 2 Ba and 2 Y.", "Learned potentials relaxed some other structures of this formula and put them higher, and DFT didn't calculate them. The nearest are in space groups P4/mmm and I-42m, and are estimated to lie about 105 and 135 meV per atom higher.", "No moments survive from a start with parallel spins.", "The band gap is indirect, from the zone-boundary point k = (0, 1, 0.5) to Γ. The least direct gap lies at Γ. Here k is in the reciprocal axes of the conventional cell."]}, "run_times": {"relaxation_and_ground_state": ["The learned potential PET-MAD, first guess at the structure, which DFT may not use (11 atoms): 16 s on 4 vCPUs (Intel Xeon).", "r²SCAN single point, 2 runs (11 atoms): 11 s (72 k-points, spin-polarised) and 11 s (288 k-points) on 4 vCPUs (AMD EPYC).", "r²SCAN relaxation (11 atoms, 72 k-points, 5 steps): 12 s on 4 vCPUs (AMD EPYC).", "r²SCAN single point with band energies (11 atoms, 72 k-points, bands at 129 k-points): 10 s on 16 vCPUs (AMD EPYC).", "r²SCAN single point with band energies, 2 runs (11 atoms, 72 k-points): 7 s (bands at 15 k-points) and 9 s (bands at 19 k-points) on 4 vCPUs (AMD EPYC).", "Together these used 7.1 vCPU-minutes."]}}